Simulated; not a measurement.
{"material": "amorphous Hf₅₃Zr₃₄Ti₁₃ oxide", "nominal_atomic_percent": {"Hf": 17.67, "O": 66.67, "Ti": 4.33, "Zr": 11.33}, "how_its_cells_were_made": "The learned potential PET-MAD-S 1.6 cooled 6 melts of about 100 atoms (starting temperature 4200 to 4500 K) at 92 to 290 K/ps, with its pressure corrected to DFT's, to 45% of their starting temperature, and then to 300 K in a few ps. VASP, in r²SCAN+rVV10 without spin, then relaxed each glass's atoms and volume at 0 K. Springs kept the hot anions from pairing. So fast a quench leaves more disorder than a real glass has, and the composition may really crystallise or unmix.", "cell": "Number 4 of 6. One cell's values scatter about the glass's.", "atoms_in_the_cell": {"Hf": 18, "O": 66, "Ti": 4, "Zr": 11}, "structure": {"method": "A learned potential's quench, last relaxed in r²SCAN+rVV10 by our DFT code.", "cubic_cell_side_angstrom": 10.501, "positions_angstrom": {"Hf": [[8.06, 4.85, 8.09], [7.27, 7.56, 2.33], [0.95, 4.88, 6.39], [7.03, 1.71, 8.93], [6.59, 8.3, 8.79], [8.59, 9.96, 0.27], [8.61, 1.74, 5.91], [3.85, 7.72, 0.75], [1.49, 0.12, 0.96], [9.54, 10.39, 3.45], [3.73, 4.82, 3.47], [1.06, 2.78, 3.69], [0.89, 10.32, 6.23], [9.76, 5.47, 3.39], [6.24, 9.95, 5.82], [3.89, 2.3, 0.26], [1.2, 7.73, 9.14], [3.16, 2.21, 6.32]], "O": [[8.83, 2.71, 9.35], [9.1, 6.66, 1.76], [3.01, 5.72, 7.04], [7.53, 8.08, 0.2], [0.56, 9.37, 2.44], [8.3, 9.36, 2.23], [3.02, 8.57, 2.54], [10.12, 9.03, 4.98], [2.38, 1.37, 4.61], [3.25, 0.92, 1.7], [8.76, 1.55, 2.65], [2.1, 8.75, 5.43], [1.05, 6.22, 2.51], [5.31, 9.61, 7.63], [2.39, 1.12, 9.8], [0.34, 6.13, 10.19], [0.63, 1.44, 2.24], [0.24, 6.51, 4.93], [4.49, 3.41, 7.18], [5.02, 1.44, 5.64], [7.43, 8.35, 6.64], [5.31, 8.09, 2.13], [3.58, 5.86, 1.75], [8.47, 7.09, 8.52], [0.64, 6.61, 7.46], [10.42, 1.2, 4.83], [6.27, 3.88, 9.24], [7.48, 2.86, 4.54], [7.61, 1.34, 0.49], [6.29, 5.95, 1.41], [10.1, 8.57, 10.21], [0.21, 9.07, 7.62], [6.2, 5.29, 7.01], [2.75, 6.51, 9.95], [4.45, 9.78, 4.6], [4.88, 7.65, 5.94], [2.57, 0.52, 7.2], [10.45, 3.93, 2.3], [2.54, 3.56, 2.29], [8.55, 5.89, 6.3], [3.16, 6.73, 4.33], [5.46, 5.25, 4.53], [5.46, 6.62, 9.13], [10.24, 0.72, 10.48], [10.12, 1.16, 7.29], [6.46, 8.27, 4.2], [7.52, 10.13, 9.14], [2.37, 9.04, 10.41], [5.01, 1.32, 9.4], [3.36, 4.03, 9.97], [7.53, 3.12, 7.08], [2.44, 3.97, 4.94], [0.75, 3.36, 10.46], [1.74, 3.21, 7.38], [7.95, 0.14, 4.82], [7.23, 0.79, 7.05], [7.97, 3.81, 1.72], [8.27, 5.2, 10.09], [2.87, 8.37, 7.96], [5.89, 0.58, 2.73], [7.92, 6.26, 3.84], [4.87, 2.99, 3.72], [4.95, 8.97, 10.07], [5.5, 3.12, 1.19], [10.31, 3.94, 4.87], [10.02, 4.19, 7.68]], "Ti": [[9.13, 6.85, 10.42], [3.16, 7.44, 6.39], [6.74, 4.53, 0.54], [4.49, 8.15, 3.81]], "Zr": [[1.8, 5.04, 0.79], [9.57, 7.66, 6.58], [9.54, 2.55, 0.99], [6.84, 2.26, 2.61], [0.3, 2.5, 8.67], [1.35, 7.9, 3.66], [5.92, 3.51, 5.68], [4.44, 5.07, 8.49], [3.74, 10.09, 8.87], [4.17, 0.99, 3.55], [6.75, 6.61, 5.51]]}}, "density": {"method": "The volume that VASP's r²SCAN+rVV10 gave after the learned potential's quench.", "known_error": "It was 4% from the measured density (root mean square) in 45 oxide glasses and dense films.", "g_per_cm3": 7.83}, "thermal_conductivity": {"method": "Calculated by the harmonic theory of Allen and Feldman, in r²SCAN+rVV10 without spin, by our plane-wave PAW DFT code. That relaxed the cell's atoms again at its volume, to 0.003 eV/Å, and found its force constants by perturbation theory, at 500 eV and Γ. They were interpolated to 4×4×4 wavevectors, with the long-ranged forces of the Born charges. A mode's diffusivity sums its couplings to the others by the heat flux, and we gave that sum's delta function a Gaussian's standard deviation of 1.2 meV, which is four spacings of the lower half of the modes. The modes have Bose–Einstein statistics, and the structure is frozen at every temperature. Anharmonicity, the long free paths of sound waves, any electrons' heat and a film's interfaces are left out.", "known_error": "It usually reads low, and it failed its check on films. For about 55 bulk oxide glasses at room temperature, it gave a median 0.8 of the measured value, and 0.65 to 1.1 for eight in ten. About a quarter of those were measured as diffusivities, which we multiplied by our own heat capacities. For 19 oxide and nitride films the median was 0.8 too, but that range was 0.5 to 1.6, and it predicted the changes between one laboratory's films no better than assuming none. In–Zn and In–Ga–Zn oxides read 0.45 to 0.75, and no oxide of Hf or Zr could be checked. Other temperatures are nearly unchecked, and the cold values can be much lower still, as Si₃N₄'s was at 100 K.", "cautions": ["Some of these results are doubtful; see the notes after them."], "at_300_k_w_per_m_k": 0.977, "along_x_y_and_z_at_300_k_w_per_m_k": [0.988, 0.955, 0.989], "by_temperature_w_per_m_k": {"100 K": 0.439, "150 K": 0.639, "200 K": 0.791, "250 K": 0.9, "300 K": 0.977, "400 K": 1.07, "500 K": 1.13, "600 K": 1.16}, "notes_on_the_results": {"cautions": ["In this cell, the Bragg reflections are near or over our limit for a glass, so there may be some crystalline order."]}}, "dielectric_response": {"method": "Perturbation theory in r²SCAN+rVV10 by our DFT code, on a shifted 2×2×2 mesh, with the ions' part from the harmonic modes at Γ. One soft mode can dominate that part in a cell.", "known_error": "These weren't themselves checked against measurements. In 356 oxide cells both constants were a median 2% above those of a method in VASP, whose static constant erred by about 25% against measured oxides. That one was 1.6 to 1.8 times too high for five of nine films with much La or Zr, and only 0.4 to 0.6 of the four highest measured constants, those of Nb₂O₅, SrTa₂O₆, LaLuO₃ and a bismuth borate.", "electronic_dielectric_constant": 4.8, "static_dielectric_constant": 23.2, "mean_born_charges_e": {"Hf": 5.18, "O": -2.56, "Ti": 4.7, "Zr": 5.17}}, "notes_on_the_results": {"remarks": ["1 of the 6 melts showed Bragg peaks at first, and ended amorphous only when cooled again, faster."]}, "run_times": ["r²SCAN+rVV10 relaxation, perturbation theory with a field and Allen–Feldman sums in our DFT code (99 atoms): 711 s on 16 vCPUs (AMD EPYC)."]}